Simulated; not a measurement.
{"formula": "ZrI3", "space_group": "Pmmn", "property": "relaxed structure and ground state", "method": {"name": "LAK", "program": "VASP 6.6.1", "in_general": "The crystal is relaxed with density functional theory in VASP, a plane-wave PAW code, using LAK, a meta-GGA functional, with spin. DFT starts from a learned potential's guess (PET-MAD or PET-OMat) where that lies near the starting structure, and from the starting structure too where the guess goes far. A few collinear magnetic orders are tried wherever a moment survives, and the relaxation keeps the starting symmetry unless such an order lowers it. All this is at 0 K, for perfectly ordered crystals, without zero-point energy, spin–orbit coupling, a Hubbard U or long-range dispersion forces. VASP gives the energies, forces and stresses, and our own optimiser moves the atoms and the cell, with the stress corrected for the finite cutoff.", "caveats": ["Spin–orbit coupling, which is left out, may narrow this gap. In our tests on 207 iodides, pooled over methods from PBE and r²SCAN to hybrids and G₀W₀, it took 0.2 eV off the gap in the median, and up to 0.5.", "An early structure has it in P6₃/mcm. This is the later one, in Pmmn, with Zr in pairs."]}, "structure": {"origin_choice": 2, "cell": {"a": 6.798, "b": 13.007, "c": 7.521}, "sites": [["Zr", "4f", 0.022, 0.25, 0.248], ["I", "2a", 0.25, 0.25, 0.9203], ["I", "2b", 0.25, 0.75, 0.4368], ["I", "4e", 0.25, 0.0858, 0.4118], ["I", "4e", 0.25, 0.5923, 0.9095]], "relaxed_in": "LAK", "starting_structure": "a calculated one from the Materials Project", "before_relaxation": {"space_group": "Pmmn", "origin_choice": 2, "cell": {"a": 6.68, "b": 13.194, "c": 7.6}, "sites": [["Zr", "4f", 0.0178, 0.25, 0.2469], ["I", "2a", 0.25, 0.25, 0.9266], ["I", "2b", 0.25, 0.75, 0.4424], ["I", "4e", 0.25, 0.0904, 0.4076], ["I", "4e", 0.25, 0.595, 0.9081]]}}, "values": {"volume_Å3_per_atom": 41.56, "density_g_per_cm3": 4.71, "formation_energy_eV_per_atom": -1.064, "band_gap_eV": 0.6, "least_direct_gap_eV": 0.68, "magnetic_order": "none"}, "notes_on_the_results": {"notes": ["Relaxed ZrI₃: space group Pmmn, 16 atoms in the primitive cell, 41.56 Å³ per atom, 4.71 g/cm³", "Neighbours: Zr has 6 I (3 at 2.91 and 3 at 3.01 Å) and 2 Zr at 3.10 and 3.70 Å [ZrI₆ octahedron, angles 86 to 94°]. I1 has 2 Zr at 2.91 Å (64° apart). I2 has 2 Zr at 3.01 Å (76° apart). I3 has 2 Zr at 2.91 Å (64° apart). I4 has 2 Zr at 3.01 Å (76° apart).", "The strongest bonds, judged by their lengths, form chains, and the shortest contact between those is I–I at 4.28 Å.", "Formation energy: −1.064 eV per atom, from hcp Zr (space group P6_3/mmc) and solid I₂ (space group Cmce).", "Magnetism: no moments. No lower state came from starting with parallel or opposed spins.", "Band gap (LAK): 0.60 eV, indirect, from the zone-boundary point k = (0.5, 0.5, 0.5) to the zone-boundary point k = (0, 0.5, 0.5). The least direct gap is 0.68 eV, at the zone-boundary point k = (0.5, 0.5, 0.5). Spin–orbit coupling, which is left out, may narrow this gap. In our tests on 207 iodides, pooled over methods from PBE and r²SCAN to hybrids and G₀W₀, it took 0.2 eV off the gap in the median, and up to 0.5. Here k is in the reciprocal axes of the conventional cell."]}, "run_times": {"this_calculation": ["The learned potential PET-MAD, first guess at the structure, which DFT may not use (16 atoms): 13 s on 4 vCPUs (AMD EPYC).", "VASP, LAK single point, 4 runs (16 atoms): from 3.2 min (18 k-points, light settings) to 17 min (18 k-points, spin-polarised, light settings) on 4 vCPUs (AMD EPYC), summing to 32 min.", "The learned potential PET-OMat, finite-difference Hessian to precondition DFT's relaxation, 2 runs (16 atoms): 11 s each on 4 vCPUs (Intel Xeon).", "VASP, LAK relaxation, 2 runs (16 atoms): 6.9 min (36 k-points, 3 steps) and 12 min (18 k-points, 7 steps) on 16 vCPUs.", "VASP, LAK single point with band energies (16 atoms, 36 k-points, bands at 113 k-points): 20 min on 16 vCPUs (Intel Xeon).", "Together these used 13 vCPU-hours."]}}